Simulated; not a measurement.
{"formula": "Mg4PdAu5", "space_group": "C2/m", "property": "Bader charges", "method": {"name": "r²SCAN, with Bader's analysis of the density", "program": "our DFT code", "known_error": "In our tests on over 100 crystals, our DFT code's and VASP's mean charges of an element differed by 0.01 e in the median, and by about 0.3 e at most, in perchlorates, where our DFT code's match a calculation with all the electrons."}, "notes": ["Sites are numbered by element in the order of the structure's list, and are given only where an element's atoms differ by 0.05 e or more.", "A Bader charge is not an oxidation state: in a salt it's usually smaller, and in an alloy it also counts how the atoms share the space.", "Our own script averages the atoms' charges, and gives any maximum of the density on a bond between two like atoms of a non-metal or metalloid to those atoms.", "Electrons between the atoms, as in an electride, count as an atom's unless the density has a maximum there.", "The values leave out spin–orbit coupling."], "values": {"mean_charges_e": {"Mg": 1.62, "Pd": -0.8, "Au": -1.14}, "charges_of_unlike_sites_e": {"Au1": -0.61, "Au2": -1.3, "Au3": -1.24}, "mean_basin_volumes_Å3": {"Mg": 5.6, "Pd": 21.8, "Au": 25.3}}, "structure": {"cell": {"a": 14.857, "b": 4.371, "c": 5.644, "beta": 111.53}, "sites": [["Mg", "4i", 0.1973, 0, 0.1047], ["Mg", "4i", 0.4068, 0, 0.6703], ["Pd", "2a", 0, 0, 0], ["Au", "2c", 0, 0, 0.5], ["Au", "4i", 0.2067, 0, 0.6106], ["Au", "4i", 0.3949, 0, 0.1532]], "relaxed_in": "r²SCAN", "starting_structure": "a calculated one from the Alexandria database"}, "ground_state": {"method": "r²SCAN", "program": "our DFT code", "energy_above_hull_meV_per_atom": 30, "magnetic_order": "none"}, "run_times": {"this_property": ["Our DFT code, r²SCAN single point with Bader charges (10 atoms, 540 k-points): 16 s on 16 vCPUs (AMD EPYC)."]}}